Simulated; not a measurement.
{"formula": "Ta2W3Mo2", "space_group": "R-3m", "property": "electric field gradients and quadrupole couplings", "method": {"name": "r²SCAN", "program": "dft", "known_error": "In our tests on 74 crystals, 83 quadrupole couplings of various elements lay typically 10% from the measured ones, and within 25% four times in five, though small ones can be far off."}, "notes": ["The gradients are for atoms at rest. Vzz is the tensor's principal value of largest size. A coupling is the size of eQVzz/h, for the isotope's tabulated quadrupole moment Q (Stone, IAEA, INDC(NDS)-0833, 2021). A site's number counts its element's sites in the structure's order.", "Spin–orbit coupling is left out, which can move the gradients at and beside Ta and W. In our tests it moved some heavy elements' by next to nothing, and Bi's in Bi₂Se₃ by over half.", "We haven't compared a gradient at W1 with measurement, so the known error doesn't cover it."], "caution": "Some of these results are doubtful; see the notes after them.", "values": {"sites": {"Ta": {"Vzz_1e21_V_per_m2": 2.71, "asymmetry": 0.0, "isotope": "181Ta", "quadrupole_coupling_size_MHz": 207, "highest_NQR_line_MHz": 44.5}, "W1": {"Vzz_1e21_V_per_m2": -2.19, "asymmetry": 0.0}, "W2": {"Vzz_1e21_V_per_m2": null}, "Mo": {"Vzz_1e21_V_per_m2": 0.33, "asymmetry": 0.0, "Vzz_axis": "along c (along its bonds to Ta and W)", "isotope": "95Mo", "quadrupole_coupling_size_MHz": 0.177, "highest_NQR_line_MHz": 0.053}}}, "structure": {"cell": {"a": 4.51, "c": 19.435}, "sites": [["Ta", "6c", 0, 0, 0.4266], ["W", "3a", 0, 0, 0], ["W", "6c", 0, 0, 0.1448], ["Mo", "6c", 0, 0, 0.2854]], "relaxed_in": "r²SCAN", "starting_structure": "a calculated one from the Alexandria database"}, "ground_state": {"method": "r²SCAN", "program": "dft", "energy_above_hull_meV_per_atom": 12, "magnetic_order": "none"}, "notes_on_the_results": {"notes": ["In 10²¹ V/m², Vzz comes out as −0.12 (asymmetry 0.00) at W2. That isn't given as a value, since it changes much with the k-points.", "At Mo, a coarser mesh of k-points changes the gradient by 15%.", "By Löwdin's projections, Mo's d orbitals hold 5.38 electrons, and dxy + dx²−y² − (dxz + dyz)/2 − dz² is +0.01, with z along the axis of Vzz. These counts move charge from anions to cations, so they compare only between sites with like neighbours, and to about 0.03 electron. A positive imbalance makes Vzz more positive, but uneven p orbitals, which aren't counted, often outweigh it.", "At Ta and W1, a coarser mesh of k-points may change the gradient by up to a quarter, or by 0.04 × 10²¹ V/m² where it is small."]}, "run_times": {"this_property": ["r²SCAN single point with electric field gradients (7 atoms, 4,000 k-points): 14 s on 16 vCPUs (AMD EPYC).", "r²SCAN single point with electric field gradients (7 atoms, 1,568 k-points): 16 s on 4 vCPUs (AMD EPYC).", "r²SCAN single point (7 atoms, 864 k-points): 14 s on 4 vCPUs (AMD EPYC).", "Together these used 5.7 vCPU-minutes."]}}